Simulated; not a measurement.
{"molecule": "Mo(NtBu)(OH)", "what": "The cross section and rate for the ionisation of (tert-butylimido)(hydroxo)molybdenum by electrons, with its polarisability, in the gas", "formula": "C4H10MoNO", "ligands": {"NtBu": "tert-butylimido", "OH": "hydroxo"}, "about": "Each species is calculated as one molecule in vacuum, in its lowest form found. Molecules are chosen to fill series, and some have never been made.", "series": ["The ions of M(NtBu)(OH), in the gas", "The ions of Mo(NtBu)X, in the gas", "The ions of Mo(NtBu)ₙ(OH), in the gas", "The ions of Mo(NtBu)(OH)ₙ, in the gas"], "method": {"structure": "The lowest form found of the neutral, a quartet, from starts that the learned potential OrbMol-v2 proposed. It was relaxed in ωB97X-D3(BJ), in PySCF.", "cross_section": "The binary-encounter-Bethe (BEB) model of Kim and Rudd (Phys. Rev. A 50, 3954), a formula with no fitted constant, on the binding and kinetic energies of Hartree–Fock orbitals from PySCF 2.15.1. Those are in def2-TZVP. The level with the largest share (99%) of the orbital that ωB97X-D3(BJ)'s ion lacks is moved to ωB97M-V's vertical ionisation energy, as is any that lies above that, and the others keep Hartree–Fock's energies, which are often too deep. The rates depend strongly on those levels, so they're rougher than the peak. It's the total over all the ions that a collision gives, but leaves out excitation followed by autoionisation. Orbitals of like energies are listed together. Atoms beyond Ne have that basis uncontracted, and SBKJC core potentials, after Huo and Kim (Chem. Phys. Lett. 319, 576). Ionisation from those cores is left out.", "on_G₀W₀'s_levels": "The same sum, on ωB97X-D3(BJ)'s orbitals in that basis, with their binding energies from PySCF's G₀W₀ (density-fitted, by analytic continuation), and with no level moved. Each estimates a band of the photoelectron spectrum, without spin–orbit coupling, though beyond about 20 eV a real band often breaks up into satellites. Levels that DFT puts deeper than 40 eV only keep DFT's energies, and are marked so. A level's make-up is Löwdin's, in the free atoms' orbitals. Each spin has levels of its own, which only roughly stand for the ion's multiplets.", "dipole_and_polarisability": "ωB97M-V without its VV10 term, in PySCF, with all electrons in x2c-TZVPPall and diffuse functions. The polarisability is the electronic part alone, from the dipole in small static fields."}, "checks_against_measurements": ["On 1 measured peak cross section of a transition metal's compound, BEB on Hartree–Fock's levels is off by 0.30 Å² (2.0%), but that is too few to judge. BEB on G₀W₀'s levels is off by 9.7%.", "The rates, and the cross sections away from the peak, aren't checked.", "On 23 measured first photoelectron bands of transition metals' compounds (mostly closed shells), G₀W₀ is off by a mean of 0.25 eV (2.6%) and at most 0.7 eV, which passes the limit of 5% that was set beforehand. Their deeper levels aren't checked.", "On 16 measured polarisabilities (of hydrides, halides, three metallocenes and OsO4), ωB97M-V is off by a mean of 0.31 Å³ (3.6%), which passes the limit of 6% that was set beforehand, as do its trends. It had no case like this one, so this counts as unchecked."], "doubts": ["Some of these results are doubtful; see the notes after them."], "vertical_ionisation_energy_eV": {"ωB97M-V": 7.39, "PBE0-D3(BJ)": 7.47, "r²SCAN-D4": 7.58, "B2GP-PLYP-D3(BJ)": 7.57, "CCSD(T)": 7.57}, "Hartree–Fock_orbitals_[binding_eV,kinetic_eV,electrons]": [[8.3, 28.2, 1, "moved to the ionisation energy"], [9.5, 46.1, 2], [11.1, 52.2, 2], [11.5, 45.5, 2], [13.0, 36.8, 2], [13.0, 53.2, 2], [13.5, 47.6, 3], [13.6, 36.9, 2], [13.7, 42.3, 1], [14.0, 28.4, 2], [15.0, 27.4, 4], [16.4, 27.1, 2], [16.4, 38.7, 2], [16.8, 28.9, 2], [18.1, 44.9, 2], [20.2, 43.4, 2], [25.4, 34.8, 4], [25.8, 47.6, 1], [27.4, 47.0, 1], [31.0, 40.0, 1], [32.2, 47.8, 1], [34.3, 73.7, 2], [46.7, 51.4, 2], [49.1, 48.8, 1], [53.3, 49.4, 3], [79.4, 33.1, 1], [83.9, 32.5, 1], [305.6, 435.9, 8], [423.2, 602.0, 2], [558.2, 794.4, 2]], "BEB_cross_section_Å²": {"8 eV": 0.089, "10 eV": 0.45, "12 eV": 1.07, "15 eV": 2.71, "20 eV": 6.72, "30 eV": 12.6, "50 eV": 17.6, "70 eV": 18.8, "100 eV": 18.5, "200 eV": 15.0, "500 eV": 8.91, "1000 eV": 5.44}, "its_peak": {"eV": 78, "Å²": 18.9}, "BEB_rate_coefficient_for_Maxwellian_electrons_m³_per_s": {"kT = 2 eV": {"value": 6.6e-16, "with_the_methods'_highest_and_lowest_ionisation_energies": [6.1e-16, 6.6e-16]}, "kT = 3 eV": {"value": 4.3e-15, "with_the_methods'_highest_and_lowest_ionisation_energies": [4.2e-15, 4.3e-15]}, "kT = 5 eV": {"value": 2.5e-14, "with_the_methods'_highest_and_lowest_ionisation_energies": [2.5e-14, 2.5e-14]}, "kT = 10 eV": {"value": 1.3e-13, "with_the_methods'_highest_and_lowest_ionisation_energies": [1.3e-13, 1.3e-13]}}, "on_G₀W₀'s_levels": {"G₀W₀_levels_[binding_eV,kinetic_eV,electrons,make-up]": [[7.7, 28.7, 1, "50% Mo 5s, 37% Mo 4d"], [8.5, 52.8, 2, "76% Mo 4d"], [9.5, 46.8, 2, "54% N 2p"], [9.7, 47.4, 2, "39% Mo 4d, 34% N 2p"], [11.7, 50.0, 2, "60% O 2p, 23% C 2p"], [11.9, 43.6, 2, "42% C 2p, 36% O 2p"], [12.2, 37.9, 1, "44% C 2p, 22% H 1s"], [12.2, 42.7, 1, "32% O 2p, 27% C 2p"], [12.2, 44.1, 4, "34% C 2p"], [13.1, 29.1, 2, "57% C 2p, 41% H 1s"], [13.9, 27.7, 4, "57% C 2p, 34% H 1s"], [15.1, 40.1, 2, "36% C 2p, 22% H 1s"], [15.2, 27.9, 4, "64% C 2p, 24% H 1s"], [16.5, 45.4, 2, "38% O 2p, 28% C 2p"], [17.8, 44.8, 1, "20% C 2p"], [17.9, 45.6, 1, "18% H 1s"], [22.3, 35.6, 4, "48% C 2s, 32% H 1s"], [22.7, 48.5, 2, "32% N 2s, 24% C 2s"], [26.6, 43.1, 2, "47% C 2s, 22% N 2s"], [29.6, 74.7, 2, "74% O 2s"], [43.6, 51.0, 2, "100% Mo 4p", "DFT's"], [45.3, 49.0, 1, "93% Mo 4p", "DFT's"], [46.4, 49.9, 3, "98% Mo 4p", "DFT's"], [71.5, 33.2, 1, "97% Mo 4s", "DFT's"], [73.3, 33.1, 1, "97% Mo 4s", "DFT's"], [279.6, 435.5, 8, "99% C 1s", "DFT's"], [391.7, 601.3, 2, "100% N 1s", "DFT's"], [522.4, 793.8, 2, "100% O 1s", "DFT's"]], "BEB_cross_section_Å²": {"8 eV": 0.0432, "10 eV": 0.63, "12 eV": 1.66, "15 eV": 4.23, "20 eV": 9.14, "30 eV": 15.8, "50 eV": 21.0, "70 eV": 22.2, "100 eV": 21.6, "200 eV": 17.2, "500 eV": 10.1, "1000 eV": 6.14}, "its_peak": {"eV": 74, "Å²": 22.2}, "BEB_rate_coefficient_for_Maxwellian_electrons_m³_per_s": {"kT = 2 eV": 9.5e-16, "kT = 3 eV": 6.2e-15, "kT = 5 eV": 3.5e-14, "kT = 10 eV": 1.6e-13}, "agreement": "Its first level, at 7.67 eV, is 4% above ωB97M-V's vertical ionisation energy. Its peak is 17% above that on Hartree–Fock's levels, and its rate at kT = 3 eV is 44% above theirs."}, "in_ωB97M-V": {"dipole_moment_D": 0.99, "mean_polarisability_Å³": 17.0}, "atoms_in_ωB97X-D3(BJ)_Å": "Mo 0.000 0.000 0.000; C 1.995 3.154 -1.086; C 0.482 2.977 -0.901; C -0.236 3.032 -2.256; C -0.073 4.053 0.044; N 0.245 1.683 -0.299; H 2.395 2.371 -1.749; H 2.511 3.082 -0.116; H 2.221 4.137 -1.530; H -1.317 2.872 -2.124; H -0.084 4.010 -2.739; H 0.150 2.248 -2.926; H 0.424 3.995 1.024; H -1.153 3.908 0.197; H 0.091 5.059 -0.375; O -0.169 -1.857 -0.446; H -0.177 -2.596 -1.052", "notes_on_the_results": {"doubts": ["In the reference determinant of B2GP-PLYP-D3(BJ), Mo(NtBu)(OH)⁺ at the neutral's structure is a mixture of spins (⟨S²⟩ is 2.32, against 2.00 for a pure triplet), which makes B2GP-PLYP-D3(BJ) less sure."]}, "run_times": ["ωB97X-D3(BJ) relaxations of a neutral species, with its vibrations, and its single points in four functionals and with spin–orbit coupling, and its ions at that structure, its Hartree–Fock orbitals and its dipole in small fields, in PySCF (17 atoms): 1,915 s on 8 vCPUs (Intel Xeon).", "ωB97X-D3(BJ) single points of a neutral and its cation, with the neutral's Hartree–Fock orbitals and G0W0 levels, in PySCF (17 atoms): 278 s on 8 vCPUs (AMD EPYC)."]}